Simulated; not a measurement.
{"formula": "Ba2Sr2Ga3", "space_group": "C2/m", "property": "electric field gradients and quadrupole couplings", "method": {"name": "r²SCAN", "program": "dft", "known_error": "In our tests on 74 crystals, 83 quadrupole couplings of various elements lay typically 10% from the measured ones, and within 25% four times in five, though small ones can be far off."}, "notes": ["The gradients are for atoms at rest. Vzz is the tensor's principal value of largest size. A coupling is the size of eQVzz/h, for the isotope's tabulated quadrupole moment Q (Stone, IAEA, INDC(NDS)-0833, 2021). A site's number counts its element's sites in the structure's order."], "caution": "Some of these results are doubtful; see the notes after them.", "structure": {"cell": {"a": 15.145, "b": 4.168, "c": 9.031, "beta": 117.33}, "sites": [["Ba", "4i", 0.3943, 0, 0.2012], ["Sr", "4i", 0.3366, 0, 0.7126], ["Ga", "2a", 0, 0, 0], ["Ga", "4i", 0.0802, 0, 0.4791]], "relaxed_in": "r²SCAN", "starting_structure": "a calculated one from the Alexandria database"}, "values": {"sites": {"Ba": {"Vzz_1e21_V_per_m2": 7.97, "asymmetry": 0.58, "isotope": "137Ba", "quadrupole_coupling_size_MHz": 45.5, "highest_NQR_line_MHz": 24.0}, "Sr": {"Vzz_1e21_V_per_m2": 1.97, "asymmetry": 0.83, "isotope": "87Sr", "quadrupole_coupling_size_MHz": 14.5, "highest_NQR_line_MHz": 2.28}, "Ga1": {"Vzz_1e21_V_per_m2": -4.53, "asymmetry": 0.83, "Vzz_axis": "at 58° to its shortest bond (to Sr)", "isotope": "69Ga", "quadrupole_coupling_size_MHz": 18.7, "highest_NQR_line_MHz": 10.4}, "Ga2": {"Vzz_1e21_V_per_m2": -7.33, "asymmetry": 0.95, "Vzz_axis": "towards a neighbouring Ga", "isotope": "69Ga", "quadrupole_coupling_size_MHz": 30.3, "highest_NQR_line_MHz": 17.3}}}, "ground_state": {"method": "r²SCAN", "program": "dft", "energy_above_hull_meV_per_atom": 90, "magnetic_order": "none"}, "notes_on_the_results": {"notes": ["By Löwdin's projections, Ga1's p orbital along the axis of Vzz holds 0.89 electrons, and the two across it 0.66 each on average; Ga2's p orbital along the axis of Vzz holds 0.85 electrons, and the two across it 0.68 each on average. These counts move charge from anions to cations, so they compare only between sites with like neighbours, and to about 0.03 electron. In our tests such counts followed large changes of a gradient, but not always those of about 10%.", "At Ba and Sr, a coarser mesh of k-points may change the gradient by up to a quarter, or by 0.04 × 10²¹ V/m² where it is small.", "Where the asymmetry is near 1, Vzz's sign and axis say little."]}, "run_times": {"this_property": ["r²SCAN single point with electric field gradients, 2 runs (7 atoms): 14 s (756 k-points) and 33 s (1,620 k-points) on 16 vCPUs (AMD EPYC).", "r²SCAN single point (7 atoms, 400 k-points): 13 s on 16 vCPUs (AMD EPYC).", "Together these used 16 vCPU-minutes."]}}